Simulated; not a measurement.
{"formula": "CaRh4O8", "space_group": "R-3m", "property": "plasma frequency and Fermi velocity", "method": {"name": "r²SCAN", "program": "The DFT code and BoltzTraP2 26.3.1", "known_error": "In our tests on 28 metals, its plasma frequencies missed the measured ones by 13% in the median and were mostly too high, most of all in the magnets Fe and FeSn, at 1.7 and 2.6 times the measured."}, "notes": ["BoltzTraP2 interpolated the bands from 344 irreducible k-points. The sums over the Fermi surface are at 300 K, without spin–orbit coupling. The plasma frequency is Drude's, unscreened. All electrons are taken to have one mean free path λ, which isn't calculated. Correlations that make electrons heavier are left out."], "values": {"plasma_frequency_eV": 1.45, "rms_fermi_velocity_1e5_m_per_s": 1.92, "resistivity_times_mean_free_path_1e-16_ohm_m2": 48.2, "lowest_plasma_frequency_eV": 0.22, "highest_plasma_frequency_eV": 1.77, "resistivity_times_mean_free_path_along_best_axis_1e-16_ohm_m2": 32.5, "resistivity_times_mean_free_path_along_worst_axis_1e-16_ohm_m2": null}, "structure": {"cell": {"a": 6.118, "c": 15.831}, "sites": [["Ca", "3a", 0, 0, 0], ["Rh", "3b", 0, 0, 0.5], ["Rh", "9d", 0.5, 0, 0.5], ["O", "6c", 0, 0, 0.2227], ["O", "18h", 0.1664, 0.8336, 0.103]], "relaxed_in": "r²SCAN", "starting_structure": "a calculated one from the Alexandria database"}, "ground_state": {"method": "r²SCAN", "program": "dft", "energy_above_hull_meV_per_atom": 85, "magnetic_order": "none"}, "notes_on_the_results": {"notes": ["The plasma frequency is 1.77 eV in the ab plane and 0.22 along c, with a root mean square of 1.45. On their own k-mesh, these sums have 0.29 states per eV and atom at the Fermi level.", "The resistivity times λ is 32.5 × 10⁻¹⁶ Ω m² in the ab plane and 1300 along c, with a harmonic mean of 48.2. A product of over 999 isn't given as a value, since it is only rough, and the k-mesh's noise can make it far too low."]}, "run_times": {"this_property": ["r²SCAN single point with band energies (13 atoms, 320 k-points, bands at 49 k-points): 18 s on 4 vCPUs (AMD EPYC).", "r²SCAN single point with band energies, 4 runs (13 atoms, 320 k-points): from 12 s to 15 s (both of those: bands at 320 k-points) on 16 vCPUs (AMD EPYC), summing to 53 s.", "BoltzTraP2, band interpolation and Boltzmann transport, 3 runs (13 atoms, 7 bands): from 5 s (49 irreducible k-points) to 6 s (344 irreducible k-points) on 4 vCPUs (AMD EPYC), summing to 16 s.", "Together these used 16 vCPU-minutes."]}}